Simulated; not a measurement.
{"formula": "LaSc2MgPt2", "space_group": "P-3m1", "property": "optical response and colour of a metal", "method": {"name": "r²SCAN", "program": "dft", "known_error": "In our tests on 21 metals, its reflectance near 633 nm missed the measured one by 4 percentage points in the median, but by 19 to 28 in copper, TiN and AuAl₂, and in an earlier test by 38 in VN."}, "notes": ["The spectrum is that of independent particles, without local fields or spin–orbit coupling. The free electrons' damping isn't calculated, but taken as 0.1 eV. The transitions between bands are smeared by 0.1 eV, and their lifetimes, which would smooth peaks and dips, are left out.", "A reflectance is a flat surface's at normal incidence, and the colour is that of its mirror reflection in daylight. They and ε are means over polarisations. The film is free-standing and has that mean ε, and the sunlight is AM1.5G. The sphere is far smaller than the wavelength, and a value for a range is a mean over photon energy. The dip is the lowest clear local minimum from 390 to 750 nm, and its place is only rough.", "r²SCAN misplaces the f levels of La, so the transitions from or to them are unreliable.", "The lowest plasmon is taken as the first energy at which ε₁ rises through zero with an ε₂ under 2, or under 5 if that zero is sharp. The strongest peak of energy loss can lie far higher. Over 8 eV ε₁ often grazes zero, so the plasmon can be many eV wide, and another zero could have counted. Its energy hasn't been tested against measurement."], "structure": {"cell": {"a": 4.745, "c": 6.773}, "sites": [["La", "1a", 0, 0, 0], ["Sc", "2d", "1/3", "2/3", 0.3371], ["Mg", "1b", 0, 0, 0.5], ["Pt", "2d", "1/3", "2/3", 0.7296]], "relaxed_in": "r²SCAN", "starting_structure": "a calculated one from the Alexandria database"}, "values": {"unscreened_plasma_energy_of_free_electrons_eV": 3.44, "least_unscreened_plasma_energy_over_polarisations_eV": 3.36, "polarisation_of_plasmon_and_onset": "none, as they are those of the mean ε", "lowest_plasmon_eV": 12.12, "interband_onset_eV": null, "reflectance_percent": {"450 nm": 43, "550 nm": 56, "633 nm": 54, "650 nm": 55}, "permittivity_at_633_nm": {"ε1": -2.2, "ε2": 17}, "dip_in_reflectance": {"wavelength_nm": 410, "reflectance_percent": 36}, "interband_ε2": {"0.5 eV": 53, "0.75 eV": 42, "1 eV": 28, "1.25 eV": 27, "1.5 eV": 20, "2 eV": 17, "3 eV": 8.1, "5 eV": 7.8}, "plasmonic_quality_−ε1/ε2_at_633_nm": 0.13, "colour_CIELAB": {"L*": 78, "a*": -4, "b*": 12, "C*": 13}, "sunlight_absorbed_by_an_opaque_piece_percent": 44, "daylight_through_a_10_nm_film_percent": 31, "width_of_hyperbolic_range_eV": 0.0, "absorption_of_a_small_sphere_in_water_um2_per_um3": {"400 to 700 nm": 22, "700 to 1350 nm": 6.2}, "mean_interband_ε2_from_800_to_2500_nm": 32}, "ground_state": {"method": "r²SCAN", "program": "dft", "energy_above_hull_meV_per_atom": 52, "magnetic_order": "none"}, "notes_on_the_results": {"notes": ["The free electrons' plasma energy is 3.44 eV (3.4 across c and 3.6 along c). The mean ε₁ first rises through zero at 2.92 eV, but with an ε₂ of 8.1 that is too damped to count as a plasmon. The lowest zero that is sharp, or has little loss, is the plasmon at 12.12 eV.", "The mean ε₂ of the transitions between bands is already over 1 at 0.3 eV, the lowest energy that is looked at, so no onset is given. A clear window, in which it stays under 1 just above the plasmon, is looked for only where the plasmon lies under 5 eV.", "At 633 nm, depending on the polarisation, it reflects 52% across c and 58% along c, a contrast of 6 points.", "The absorption of a small sphere of it in water has no strong, clear peak between 0.5 and 5 eV, but rises to 60 μm² per μm³ by 5 eV. The sphere's plasmon needs ε₁ near −3.5 and a small ε₂.", "From 0.90 eV to 1.91 eV, ε₁ is negative for one polarisation and positive for another, and that is the widest of several such stretches. But to count as hyperbolic it has to be larger in size than ε₂ in both, and no such range is 0.05 eV wide. Within that stretch it comes nearest at 1.68 eV, where ε is −4.7 + 17i across c and 5.5 + 22i along c."]}, "run_times": {"this_property": ["r²SCAN single point with independent-particle optics (6 atoms, 486 k-points, 111 bands, k·p interpolation between the k-points): 47 s on 4 vCPUs (AMD EPYC)."]}}